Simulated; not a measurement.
{"formula": "Co3Sn4", "space_group": "R-3m", "property": "orbital make-up of the electronic states", "method": {"name": "r²SCAN, with Löwdin's projections of the states", "program": "our DFT code", "known_error": "In our tests on 61 crystals, our DFT code and VASP agreed within 0.05 eV on a centre and 1 point on a share nine times in ten, but another choice of orbitals often changes a share by 10 to 60% of itself, and typically moves a centre by 0.1 eV, or by 0.3 for an early metal's d and 0.7 for a metal's p."}, "notes": ["Our DFT code projects the states on free atoms' orbitals, made orthogonal by Löwdin's method, and our own script averages over energy, so counts and shares are approximate.", "A shell's centre is the mean energy of the middle 80% of its filled states, over all its element's atoms, and its marks are the means around their 10% and 90% points. Its count includes its share of the bonds, so a formally empty shell has one too.", "Energies are from the Fermi level, and states are counted down to −12 eV, or −17 for Sn 5s and Sn 5p. A shell may have gaps between its marks, so its centre is a mean and needn't be a level. Weight in a distant band can pull a mark far out, and the centre too.", "Densities of states are of both spins, and are converged to about 5%, except beside narrow peaks and in dips. Those at the Fermi level are averaged over about 0.1 eV, so beside a steep edge they take in its tail.", "The rest of the states lies in shells that aren't named, such as most elements' outer s, or in no orbital, as between the atoms. Most metals' empty p shells aren't projected on, so their neighbours' counts and shares take in part of that weight.", "These states are calculated without spin–orbit coupling, which would split Sn 5p.", "The remaining notes are on the crystal's structure and ground state.", "r²SCAN puts the magnetic metals Cr, Fe and Co too low in energy beside many of their compounds, so one that has been made can seem unstable, most of all where that element is among its competing phases. r²SCAN puts grey tin, the reference for Sn, about 0.1 eV per atom too far below white tin, the metal (against the real difference in Mehl et al., arXiv:2010.07168). So a metal's formation energy can be about 0.1 eV too high for each Sn atom, as our fit to measured intermetallics also finds, with a wide scatter. That changes its energy above the hull only where elemental Sn is a competing phase.", "r²SCAN can give a metal moments that are too large, or that the real one lacks, and can choose the wrong order."], "caution": "The crystal's structure or ground state is in some doubt; see the notes after the results.", "values": {"filled_shells": {"Co 3d": {"electrons_per_atom": 7.9, "centre_eV": -1.84, "lower_mark_eV": -3.5, "upper_mark_eV": -0.6}, "Sn 5s": {"electrons_per_atom": 1.5, "centre_eV": -7.39, "lower_mark_eV": -10.2, "upper_mark_eV": -2.8}, "Sn 5p": {"electrons_per_atom": 2.7, "centre_eV": -3.4, "lower_mark_eV": -7.9, "upper_mark_eV": -0.8}}, "states_at_the_fermi_level_per_eV_per_atom": 0.4, "mean_states_per_eV_per_atom_in_ranges_from_the_fermi_level": {"−1.5 to 0 eV": 1.14, "−0.3 to 0 eV": 0.46, "0 to 0.3 eV": 0.4, "0 to 1.5 eV": 0.51}, "shares_at_the_fermi_level_percent": {"Co 3d": 55, "Sn 5p": 34, "Sn 5s": 4, "the rest": 6}, "states_at_the_fermi_level_per_eV_per_atom_of_its_element": {"Co 3d": 0.52, "Sn 5s": 0.029, "Sn 5p": 0.24}}, "structure": {"cell": {"a": 4.158, "c": 25.814}, "sites": [["Co", "3a", 0, 0, 0], ["Co", "6c", 0, 0, 0.0916], ["Sn", "6c", 0, 0, 0.2006], ["Sn", "6c", 0, 0, 0.3801]], "relaxed_in": "r²SCAN", "starting_structure": "a calculated one from the Alexandria database"}, "ground_state": {"method": "r²SCAN", "program": "our DFT code", "energy_above_hull_meV_per_atom": 91, "magnetic_order": "antiferromagnetic"}, "notes_on_the_results": {"notes": ["Within 1.5 eV of the Fermi level the density of states, per eV and atom and averaged over about 0.1 eV, is highest (1.66) at −0.75 eV. It stays above half of that from −2.38 to −0.33 eV, which reaches beyond those 1.5 eV. Within 1.5 eV of the Fermi level it is lowest (0.35) at +0.60 eV.", "The remaining notes are on the crystal's structure and ground state.", "Another structure of this formula, one built by analogy with a form of Ni₃Sn₄, in space group C2/m, lies 20 meV per atom below the crystal."]}, "run_times": {"this_property": ["Our DFT code, r²SCAN single point with density of states (14 atoms, 10×10×10 k-mesh, 18×18×18 k-mesh for the density of states, spin-polarised): 2.6 min on 16 vCPUs (AMD EPYC)."]}}